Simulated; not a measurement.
{"formula": "LiBa2IO6", "space_group": "Fm-3m", "property": "Bader charges", "method": {"name": "r²SCAN, with Bader's analysis of the density", "program": "our DFT code", "known_error": "In our tests on over 100 crystals, our DFT code's and VASP's mean charges of an element differed by 0.01 e in the median, and by about 0.3 e at most, in perchlorates, where our DFT code's match a calculation with all the electrons."}, "notes": ["A Bader charge is not an oxidation state: in a salt it's usually smaller, and in an alloy it also counts how the atoms share the space.", "Our own script averages the atoms' charges, and gives any maximum of the density on a bond between two like atoms of a non-metal or metalloid to those atoms.", "The values leave out spin–orbit coupling.", "The remaining notes are on the crystal's structure and ground state.", "The gap in r²SCAN is typically 20 to 30% too narrow, by our tests."], "structure": {"cell": {"a": 8.199}, "sites": [["Li", "4a", 0, 0, 0], ["Ba", "8c", 0.25, 0.25, 0.25], ["I", "4b", 0.5, 0.5, 0.5], ["O", "24e", 0.2696, 0, 0]], "relaxed_in": "r²SCAN", "starting_structure": "a calculated one from the Materials Project"}, "values": {"mean_charges_e": {"Li": 0.93, "Ba": 1.62, "I": 3.59, "O": -1.29}, "mean_basin_volumes_Å3": {"Li": 3.4, "Ba": 21.9, "I": 8.2, "O": 13.7}}, "ground_state": {"method": "r²SCAN", "program": "our DFT code", "energy_above_hull_meV_per_atom": 0, "magnetic_order": "none"}, "run_times": {"this_property": ["Our DFT code, r²SCAN single point with Bader charges (10 atoms, 7×7×7 k-mesh): 11 s on 4 vCPUs (Intel Xeon)."]}}